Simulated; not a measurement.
{"material": "Os(0001) on Hf-ended HfB₂(0001) (aluminium diboride structure)", "family": "metal films on borides", "design": {"metal": "Os(0001)", "substrate": "HfB2(0001):Hf"}, "interface": "Os(0001) on Hf-ended HfB₂(0001) (aluminium diboride structure)", "metal_structure": "hcp", "model": "A clean film on a clean face, at 0 K. It is strained to a common cell with at least six of its atoms to a layer, and never to a smaller one or a multiple of that, even where the two lattices match, so it usually meets the face at many different sites. The work of adhesion is the work to part them, or twice the metal's surface energy if that is less. The contact angle follows from it by the Young–Dupré equation.", "method": "r²SCAN+rVV10 with PAW at 450 eV, in the DFT code. The learned potential PET-MAD searched for the face's reconstruction and the film's placing, and DFT relaxed the lowest that it found, with the ceramic's lower half held and the film's outer layers rigid. There is no dipole correction. Each material's crystal and surface energy, and an insulator's band edges, were calculated once beforehand, and aren't among this design's timed runs.", "check_against_measurements": {"summary": "The work of adhesion was compared with published wetting, mostly read at second hand (Samsonov 1973, Passerone 2006 and 2007, and others). Nearly all is of liquid drops, whose works were divided by 0.78, the median ratio of the liquids' measured tensions to the calculated surface energies. On 18 pairs, changes were 1.21 J/m² off, against 1.36 for predicting none. All 18 were calculated to wet fully, though 13 were measured at over 90°, perhaps on oxidised faces. Each value is then twice the metal's surface energy, whatever the substrate. With one disputed pair, Cu on TiB₂, the method is no better than predicting no change. The height is unchecked. Those pairs are all on TiB₂, ZrB₂ and HfB₂, so the other borides are unchecked, as are films of Sb, Bi and compounds.", "properties": {"work of adhesion": {"bar": "missed, with an error in a change of 1.21 J/m² where at most 0.45 was allowed, and 55% of signs right where 80% were needed", "least_change_taken_as_resolved": "1.3 J/m²"}}}, "work_of_adhesion_J_per_m2": 5.92, "work_to_part_J_per_m2": 5.92, "work_to_part_before_sides_relax_J_per_m2": 6.17, "work_to_part_by_PET_MAD_J_per_m2": 5.47, "given_back_as_sides_relax_J_per_m2": {"film": 0.2, "ceramic": 0.05}, "contact_angle_degrees": 51, "metal_surface_energy_J_per_m2": 3.64, "ceramic_surface_energy_mean_of_both_faces_J_per_m2": 4.41, "first_layer_above_highest_ceramic_atom_angstrom": 2.42, "first_layer_to_nearest_ceramic_atom": {"Os–Hf": {"least_angstrom": 2.61, "mean_angstrom": 2.74, "film_atoms": 9, "film_atoms_near_the_least": 9, "near_means_within_angstrom": 0.35}, "Os–B": {"least_angstrom": 4.15, "mean_angstrom": 4.21, "film_atoms": 9, "film_atoms_near_the_least": 9, "near_means_within_angstrom": 0.35}}, "in_the_top_angstrom_of_a_cell_of_the_bare_face": "1 Hf", "area_angstrom2": 59.5, "film_principal_strains": [0.0118, 0.0118], "angle_as_laid_between_film_shortest_in_plane_bond_and_face_shortest_repeat_degrees": 19.1, "k_mesh": [4, 4, 1], "structure_relaxed_by_PET_MAD": {"cell_angstrom": [[-7.831, 2.713, 0.0], [-6.265, -5.425, 0.0], [0.0, 0.0, 28.467]], "elements": ["Hf", "Hf", "Hf", "Hf", "Hf", "Hf", "Hf", "B", "B", "B", "B", "B", "B", "B", "B", "B", "B", "B", "B", "B", "B", "Hf", "Hf", "Hf", "Hf", "Hf", "Hf", "Hf", "B", "B", "B", "B", "B", "B", "B", "B", "B", "B", "B", "B", "B", "B", "Hf", "Hf", "Hf", "Hf", "Hf", "Hf", "Hf", "B", "B", "B", "B", "B", "B", "B", "B", "B", "B", "B", "B", "B", "B", "Os", "Os", "Os", "Os", "Os", "Os", "Os", "Os", "Os", "Os", "Os", "Os", "Os", "Os", "Os", "Os", "Os", "Os", "Os", "Os", "Os", "Os", "Os", "Os", "Os", "Os", "Os", "Os", "Os", "Os", "Os", "Os", "Os", "Os", "Os", "Os"], "positions_angstrom": [[-10.971, -2.686, 14.08], [-9.393, -0.085, 14.063], [-7.802, -2.712, 14.078], [-6.189, 0.058, 14.063], [-4.694, -2.708, 14.073], [-3.141, -0.011, 14.076], [-7.91, 2.752, 14.064], [-4.693, 0.921, 12.357], [-9.386, -1.817, 12.357], [-7.842, -4.522, 12.356], [-6.254, -1.8, 12.368], [-12.537, -1.802, 12.369], [-3.131, -1.816, 12.367], [-7.83, 0.906, 12.37], [-9.396, -3.615, 12.374], [-7.812, -0.901, 12.369], [-6.268, -3.608, 12.356], [-4.689, -0.901, 12.356], [-10.967, -0.911, 12.355], [-1.573, -0.919, 12.367], [-6.275, 1.825, 12.366], [-10.964, -2.71, 10.621], [-9.395, 0.001, 10.624], [-7.83, -2.71, 10.621], [-6.264, 0.004, 10.625], [-4.698, -2.71, 10.62], [-3.132, 0.001, 10.621], [-0.002, 0.001, 10.624], [-4.698, 0.904, 8.891], [-9.397, -1.808, 8.891], [-7.831, -4.521, 8.891], [-6.265, -1.808, 8.891], [-12.529, -1.808, 8.891], [-3.132, -1.808, 8.891], [-7.831, 0.904, 8.891], [-9.397, -3.617, 8.891], [-7.831, -0.904, 8.891], [-6.265, -3.617, 8.891], [-4.698, -0.904, 8.891], [-10.963, -0.904, 8.891], [-1.566, -0.904, 8.891], [-6.265, 1.808, 8.891], [-10.963, -2.713, 7.114], [-9.397, -0.0, 7.114], [-7.831, -2.713, 7.114], [-6.265, -0.0, 7.114], [-4.698, -2.713, 7.114], [-3.132, -0.0, 7.114], [0.0, 0.0, 7.114], [-4.698, 0.905, 5.5], [-9.396, -1.808, 5.5], [-7.83, -4.521, 5.5], [-6.264, -1.808, 5.5], [-12.529, -1.808, 5.5], [-3.132, -1.808, 5.5], [-7.83, 0.905, 5.5], [-9.398, -3.617, 5.5], [-7.832, -0.905, 5.5], [-6.265, -3.617, 5.5], [-4.699, -0.905, 5.5], [-10.964, -0.905, 5.5], [-1.567, -0.905, 5.5], [-6.265, 1.808, 5.5], [-8.918, -2.072, 16.505], [-6.863, -0.36, 16.581], [-10.903, -3.995, 16.503], [-6.226, -3.055, 16.475], [-4.184, -1.183, 16.473], [-8.255, -4.759, 16.498], [-11.405, -1.162, 16.475], [-9.34, 0.752, 16.568], [-13.412, -3.078, 16.567], [-9.356, -3.608, 18.637], [-7.286, -1.846, 18.654], [-5.204, -0.01, 18.647], [-6.717, -4.527, 18.645], [-4.659, -2.705, 18.631], [-2.6, -0.859, 18.649], [-11.917, -2.694, 18.651], [-9.881, -0.86, 18.648], [-7.787, 0.915, 18.679], [-8.833, -2.102, 20.811], [-6.745, -0.294, 20.811], [-10.922, -3.911, 20.811], [-6.223, -3.007, 20.811], [-4.135, -1.198, 20.811], [-8.311, -4.815, 20.811], [-11.444, -1.198, 20.811], [-9.355, 0.61, 20.811], [-13.532, -3.007, 20.811], [-9.355, -3.61, 22.967], [-7.267, -1.801, 22.967], [-5.179, 0.007, 22.967], [-6.745, -4.514, 22.967], [-4.657, -2.705, 22.967], [-2.569, -0.897, 22.967], [-11.966, -2.705, 22.967], [-9.877, -0.897, 22.967], [-7.789, 0.912, 22.967]]}, "structure_relaxed_by_DFT": {"cell_angstrom": [[-7.831, 2.713, 0.0], [-6.265, -5.425, 0.0], [0.0, 0.0, 28.467]], "elements": ["Hf", "Hf", "Hf", "Hf", "Hf", "Hf", "Hf", "B", "B", "B", "B", "B", "B", "B", "B", "B", "B", "B", "B", "B", "B", "Hf", "Hf", "Hf", "Hf", "Hf", "Hf", "Hf", "B", "B", "B", "B", "B", "B", "B", "B", "B", "B", "B", "B", "B", "B", "Hf", "Hf", "Hf", "Hf", "Hf", "Hf", "Hf", "B", "B", "B", "B", "B", "B", "B", "B", "B", "B", "B", "B", "B", "B", "Os", "Os", "Os", "Os", "Os", "Os", "Os", "Os", "Os", "Os", "Os", "Os", "Os", "Os", "Os", "Os", "Os", "Os", "Os", "Os", "Os", "Os", "Os", "Os", "Os", "Os", "Os", "Os", "Os", "Os", "Os", "Os", "Os", "Os", "Os", "Os"], "positions_angstrom": [[-10.973, -2.688, 14.092], [-9.398, -0.083, 14.078], [-7.8, -2.715, 14.09], [-6.19, 0.047, 14.078], [-4.697, -2.712, 14.082], [-3.143, -0.018, 14.09], [-7.904, 2.752, 14.079], [-4.694, 0.915, 12.366], [-9.388, -1.814, 12.367], [-7.838, -4.523, 12.365], [-6.257, -1.8, 12.382], [-12.537, -1.806, 12.382], [-3.128, -1.816, 12.382], [-7.83, 0.905, 12.391], [-9.395, -3.616, 12.387], [-7.818, -0.901, 12.38], [-6.268, -3.611, 12.366], [-4.691, -0.902, 12.366], [-10.965, -0.91, 12.365], [-1.569, -0.916, 12.378], [-6.272, 1.819, 12.378], [-10.962, -2.713, 10.636], [-9.395, 0.001, 10.639], [-7.831, -2.712, 10.636], [-6.265, 0.001, 10.639], [-4.698, -2.712, 10.632], [-3.131, 0.001, 10.636], [0.001, -0.001, 10.638], [-4.698, 0.904, 8.891], [-9.397, -1.808, 8.891], [-7.831, -4.521, 8.891], [-6.265, -1.808, 8.891], [-12.529, -1.808, 8.891], [-3.132, -1.808, 8.891], [-7.831, 0.904, 8.891], [-9.397, -3.617, 8.891], [-7.831, -0.904, 8.891], [-6.265, -3.617, 8.891], [-4.698, -0.904, 8.891], [-10.963, -0.904, 8.891], [-1.566, -0.904, 8.891], [-6.265, 1.808, 8.891], [-10.963, -2.713, 7.114], [-9.397, 0.0, 7.114], [-7.831, -2.713, 7.114], [-6.265, 0.0, 7.114], [-4.698, -2.713, 7.114], [-3.132, 0.0, 7.114], [0.0, 0.0, 7.114], [-4.698, 0.905, 5.5], [-9.396, -1.808, 5.5], [-7.83, -4.521, 5.5], [-6.264, -1.808, 5.5], [-12.529, -1.808, 5.5], [-3.132, -1.808, 5.5], [-7.83, 0.905, 5.5], [-9.398, -3.617, 5.5], [-7.832, -0.905, 5.5], [-6.265, -3.617, 5.5], [-4.699, -0.905, 5.5], [-10.964, -0.905, 5.5], [-1.567, -0.905, 5.5], [-6.265, 1.808, 5.5], [-8.91, -2.088, 16.504], [-6.868, -0.347, 16.567], [-10.91, -3.982, 16.503], [-6.238, -3.047, 16.477], [-4.173, -1.185, 16.477], [-8.276, -4.772, 16.501], [-11.422, -1.184, 16.479], [-9.343, 0.731, 16.561], [-13.438, -3.088, 16.556], [-9.363, -3.614, 18.641], [-7.275, -1.828, 18.661], [-5.199, -0.003, 18.655], [-6.742, -4.526, 18.655], [-4.667, -2.71, 18.635], [-2.598, -0.891, 18.659], [-11.955, -2.696, 18.66], [-9.886, -0.886, 18.657], [-7.797, 0.909, 18.689], [-8.84, -2.106, 20.768], [-6.752, -0.298, 20.768], [-10.928, -3.914, 20.768], [-6.23, -3.01, 20.768], [-4.142, -1.202, 20.768], [-8.318, -4.819, 20.768], [-11.45, -1.202, 20.768], [-9.362, 0.607, 20.768], [-13.538, -3.01, 20.768], [-9.362, -3.613, 22.924], [-7.274, -1.805, 22.924], [-5.186, 0.004, 22.924], [-6.752, -4.517, 22.924], [-4.664, -2.709, 22.924], [-2.575, -0.9, 22.924], [-11.972, -2.709, 22.924], [-9.884, -0.9, 22.924], [-7.796, 0.908, 22.924]]}, "run_times": ["search of a film's placings with PET-MAD (99 atoms): 27 s on 16 vCPUs (AMD EPYC).", "r²SCAN+rVV10 relaxation of a slab, 5 runs (36 to 99 atoms): 30 to 381 s each on 16 vCPUs (AMD EPYC, Intel Xeon)."]}